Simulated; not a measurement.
{"formula": "Ag2Cr2O7", "space_group": "P-1", "property": "vacancy", "of": {"defect": "Ag vacancy", "site": ["Ag", "2i", 0.2549, 0.6505, 0.181], "charge": 0}, "method": {"name": "r²SCAN supercell, relaxed in a fixed cell", "program": "dft", "known_error": "In 25 pure metals the vacancy's energy was 0.3 eV from the measured one on average and up to 1.1 eV off, and five vacancies other than O's in compounds with a gap were 0.2 to 1.1 eV too low; no alloy or metallic compound was checked, and of magnetic compounds only two oxides, whose O vacancies were 0.3 and 0.9 eV too high."}, "notes": ["It is in a supercell of 110 atoms that repeats every 10.7 Å.", "In the compound the chemical potential of Ag is at most its element's, and wherever it is lower, the vacancy costs less by as much.", "Only the neutral defect was calculated, though in a crystal with a gap a charged one may cost less.", "An element's sites are numbered in the order in which the structure lists them.", "The remaining notes are on the crystal's structure and ground state.", "The gap in r²SCAN is typically 20 to 30% too narrow, by our tests."], "caution": "Some of these results are doubtful; see the notes after them.", "structure": {"cell": {"a": 6.529, "b": 6.843, "c": 7.091, "alpha": 91.83, "beta": 112.16, "gamma": 94.39}, "sites": [["Ag", "2i", 0.2327, 0.1306, 0.4544], ["Ag", "2i", 0.2549, 0.6505, 0.181], ["Cr", "2i", 0.2555, 0.1594, 0.9809], ["Cr", "2i", 0.3, 0.6559, 0.6852], ["O", "2i", 0.0463, 0.6394, 0.6637], ["O", "2i", 0.1278, 0.3508, -0.0031], ["O", "2i", 0.1666, 0.0674, 0.7485], ["O", "2i", 0.231, 0.0016, 0.1398], ["O", "2i", 0.343, 0.7955, 0.5174], ["O", "2i", 0.3882, 0.4424, 0.6659], ["O", "2i", 0.4609, 0.7566, 0.9358]], "relaxed_in": "r²SCAN", "starting_structure": "a measured one from the Crystallography Open Database"}, "values": {"formation_energy_with_its_atom_put_in_its_element_eV": 1.59, "the_same_with_no_atom_moved_eV": 1.85, "element_as": "fcc Ag (space group Fm-3m)", "change_of_net_moment_muB": 0.9}, "ground_state": {"method": "r²SCAN", "program": "dft", "energy_above_hull_meV_per_atom": 0, "magnetic_order": "none"}, "notes_on_the_results": {"notes": ["Of the sites that DFT relaxed, the cheapest is Ag2.", "Relaxing moves the nearest atoms: 6 O by 0.03 to 0.17 Å outwards.", "The crystal's gap in r²SCAN is 1.46 eV, and the vacancy leaves 1.0 holes in the valence band or near it.", "Many real oxides, nitrides and halides trap a hole on one or two anions beside a cation's vacancy, and a functional without exact exchange tends to spread it. So such a vacancy's empty levels may lie much deeper in the gap, and nothing here shows that it is a shallow acceptor.", "A learned potential (PET-OMat) gave DFT its first guesses, and found no other low minimum by pushing the atoms around this vacancy. Also relaxed: Ag1, at the same energy (its largest move is Ag's 0.30 Å)."]}, "run_times": {"this_property": ["The learned potential PET-OMat, relaxations of a supercell with a vacancy (109 atoms, 2 defect positions): 11 min on 16 vCPUs (AMD EPYC).", "r²SCAN relaxation in a fixed cell, 5 runs (8 k-points, 5 steps): from 82 s (110 atoms) to 2.8 min (109 atoms, spin-polarised) on 16 vCPUs (AMD EPYC), summing to 8.7 min.", "r²SCAN single point, 12 runs: from 12 s (22 atoms, 60 k-points) to 2.1 min (109 atoms, 12 k-points, spin-polarised) on 16 vCPUs (AMD EPYC), summing to 18 min.", "r²SCAN single point (22 atoms, 40 k-points): 16 s on 4 vCPUs (AMD EPYC).", "Together these used 10 vCPU-hours.", "Its runs, timed or not, include those on the perfect crystal, but not any shared ones behind its element's energy."]}}